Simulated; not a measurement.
{"formula": "K2HgMnCl6", "space_group": "P-1", "property": "altermagnetism and spin splitting", "method": {"name": "r²SCAN+U+rVV10 (U = 1.7 eV on Mn)", "program": "dft", "known_error": "Its classing of a given order agreed with a second analysis for all 137 antiferromagnets in our tests, so it is as sure as the calculated order and structure."}, "notes": ["The values leave out spin–orbit coupling.", "The remaining notes are on the crystal's structure and ground state.", "In our tests on five chlorides and bromides, the gap in r²SCAN with a U was up to 1.5 eV too narrow.", "r²SCAN+U+rVV10 can choose the wrong magnetic order, or give one to a crystal that really has none."], "structure": {"cell": {"a": 6.996, "b": 7.189, "c": 7.052, "alpha": 118.73, "beta": 90.27, "gamma": 119.07}, "sites": [["K", "2i", 0.2556, 0.499, 0.7389], ["Hg", "1a", 0, 0, 0], ["Mn", "1f", 0.5, 0, 0.5], ["Cl", "2i", 0.1916, 0.0023, 0.6793], ["Cl", "2i", 0.3037, 0.9654, 0.173], ["Cl", "2i", 0.2767, 0.5185, 0.2841]], "relaxed_in": "r²SCAN+U+rVV10 (U = 1.7 eV on Mn)", "starting_structure": "a calculated one from the Alexandria database"}, "values": {"is_altermagnet": false, "largest_spin_moment_within_a_sphere_μB": 4.45}, "ground_state": {"method": "r²SCAN+U+rVV10", "program": "dft", "energy_above_hull_meV_per_atom": 31, "magnetic_order": "antiferromagnetic"}, "notes_on_the_results": {"notes": ["In the calculated order, spins are opposed in all of the Mn–Mn pairs at 7.00 Å and in all at 7.05 Å. The real crystal's pattern can be another.", "It isn't an altermagnet, since a translation takes one spin's atoms to the other's, which makes the two spins' bands the same at every k-point. None of the orders that were searched is one."]}}